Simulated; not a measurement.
{"formula": "Pr2ErIn3Te6", "space_group": "C2/m", "property": "band gap", "method": {"name": "HSE06, without phonons or spin–orbit coupling", "program": "our DFT code", "known_error": "In our tests on six semiconductors with 4f electrons in the core, HSE06's gap was narrower than the measured one, mostly an edge of absorption, by 0.35 eV on average and by up to 0.6."}, "notes": ["Spin–orbit coupling, which is left out, may narrow or close this gap.", "In our tests on 257 tellurides, it took 0.2 eV off the gap in the median, and up to 0.6.", "Real 4f levels can lie within the gap, and absorb light below it.", "Coordinates of k are in the reciprocal axes of the conventional cell.", "The remaining notes are on the crystal's structure and ground state.", "Pr and Er are calculated as trivalent, with their 4f electrons held in the core, so those moments and levels are left out. Their PAW files are pslibrary's, regenerated with an added f projector that was set by agreement with VASP.", "The ground state's values with spin–orbit coupling are our DFT code's without it, plus the changes that VASP finds in r²SCAN, since our DFT code can't add it with our PAW files that hold 4f electrons in the core."], "caution": "The crystal's structure or ground state is in some doubt; see the notes after the results.", "values": {"band_gap_eV": 0.17, "gap_type": "indirect", "valence_top_at": "zone-boundary point k = (0, 0, 0.5)", "conduction_bottom_at": "zone-boundary point k = (0.5, 0.5, −0.5)", "least_direct_gap_eV": 0.97, "least_direct_gap_at": "zone-boundary point k = (0, 0, 0.5)", "band_gap_with_spin_orbit_eV": null}, "structure": {"cell": {"a": 7.721, "b": 13.362, "c": 8.419, "beta": 107.77}, "sites": [["Pr", "4g", 0, 0.3337, 0], ["Er", "2a", 0, 0, 0], ["In", "2d", 0, 0.5, 0.5], ["In", "4h", 0, 0.1694, 0.5], ["Te", "4i", 0.2449, 0, 0.7702], ["Te", "8j", 0.2359, 0.1608, 0.2257]], "relaxed_in": "r²SCAN+rVV10", "starting_structure": "a calculated one from the Alexandria database"}, "ground_state": {"method": "r²SCAN+rVV10", "program": "our DFT code", "energy_above_hull_meV_per_atom": 45, "band_gap_eV": 0.0, "band_gap_with_spin_orbit_eV": 0.0, "magnetic_order_without_4f_moments": "none"}, "notes_on_the_results": {"notes": ["The gap with spin–orbit coupling isn't calculated, since our PAW files with 4f electrons in the core are only scalar-relativistic. The change that VASP finds in the ground state's gap can't stand in for it, since that gap is closed or may be inverted.", "The remaining notes are on the crystal's structure and ground state.", "The ground state's bands, in r²SCAN+rVV10, touch or overlap only slightly, and that functional can close a real gap."]}, "run_times": {"this_property": ["Our DFT code, HSE06 single point with band energies, 2 runs (12 atoms, 36 k-points): 2.4 min (bands at 4 k-points) and 2.6 min (bands at 5 k-points) on 32 vCPUs (Intel Xeon)."]}}